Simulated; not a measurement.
{"formula": "CuNiPdSe4", "space_group": "Imma", "property": "relaxed structure and formation energy", "method": {"name": "r²SCAN", "program": "dft", "known_error": "On magnetic metals in our tests, it missed measured formation enthalpies by 0.08 eV per atom and volumes by 2% on average. Its competing phases and elements may have used any of our builds. Put on one zero, their energies agreed within 0.13 meV per atom in nine of ten, but about one magnetic run in fifty ended in another state."}, "notes": ["A learned potential took the relaxation's first steps, and DFT finished it. No distortion of lower symmetry was looked for, except any that an order of spins or orbitals brings, so the crystal may be unstable against one.", "The hull is built from a list of measured and predicted phases of these elements, in the same method. Most of those were relaxed by a learned potential and then loosely by DFT, which in a few left the potential's cell as it was.", "In our tests the cohesive energies of 22 transition metals missed by 0.4 eV per atom on average, and a compound carries its elements' errors in proportion.", "The states at the Fermi level are averaged over about 0.1 eV.", "A label such as Se1 counts that element's sites, in the structure's order.", "Our list of phases has no other structure of this formula, so none was compared.", "Without a U, r²SCAN can turn an insulating sulfide or selenide with moments into a metal, as r²SCAN did GaV₄S₈ in our tests, though most such metals had no gap in HSE06 either.", "r²SCAN can give a metal moments that are too large, or that the real one lacks, and can choose the wrong order."], "structure": {"cell": {"a": 7.167, "b": 7.337, "c": 10.328}, "sites": [["Cu", "4e", 0, 0.25, 0.6326], ["Ni", "4c", 0.25, 0.25, 0.25], ["Pd", "4a", 0, 0, 0], ["Se", "8h", 0, 0.0243, 0.2434], ["Se", "8i", 0.239, 0.25, 0.013]], "relaxed_in": "r²SCAN", "before_relaxation": {"source": "a calculated one from the Alexandria database", "space_group": "Imma", "cell": {"a": 7.243, "b": 7.384, "c": 10.384}, "sites": [["Cu", "4e", 0, 0.25, 0.6296], ["Ni", "4c", 0.25, 0.25, 0.25], ["Pd", "4a", 0, 0, 0], ["Se", "8h", 0, 0.0276, 0.2447], ["Se", "8i", 0.2384, 0.25, 0.0167]]}}, "values": {"formation_energy_eV_per_atom": -0.324, "energy_above_hull_meV_per_atom": 0, "cohesive_energy_eV_per_atom": 3.57, "band_gap_eV": 0.0, "states_at_fermi_level_per_eV_per_atom": 0.42, "unenhanced_sommerfeld_coefficient_mJ_per_K2_per_mol_of_atoms": 0.99, "density_g_per_cm3": 6.66, "volume_Å3_per_atom": 19.4, "magnetic_order": "ferromagnetic", "kind_of_order_is_decided_in_this_method": true, "net_moment_μB_per_formula_unit": 0.95, "dimensions_of_bonding": 3, "is_polar": false, "nearest_neighbours_Å": {"Cu–Se": 2.39, "Ni–Se": 2.44, "Pd–Se": 2.51}, "neighbours": {"Cu": "4 Se (2 at 2.39 and 2 at 2.40 Å) [CuSe₄ tetrahedron, angles 102 to 115°]", "Ni": "6 Se (4 at 2.44 and 2 at 2.45 Å) [NiSe₆ octahedron, angles 85 to 95°]", "Pd": "6 Se (4 at 2.51 and 2 at 2.52 Å) [PdSe₆ octahedron, angles 84 to 96°]", "Se1": "1 Cu at 2.39 Å, 2 Ni at 2.44 Å and 1 Pd at 2.52 Å", "Se2": "1 Cu at 2.40 Å, 1 Ni at 2.45 Å and 2 Pd at 2.51 Å"}, "shortest_distances_of_other_pairs_Å": {"Ni–Ni": 3.58, "Ni–Pd": 3.64, "Pd–Pd": 3.67}, "lowest_mixture_of_other_formulas": [{"formula": "CuNi2Se4", "space_group": "Fd-3m", "share_of_atoms": 0.5, "formation_energy_eV_per_atom": -0.337, "structure_is_from": "Alexandria"}, {"formula": "PdSe2", "space_group": "Pbca", "share_of_atoms": 0.214, "formation_energy_eV_per_atom": -0.325, "structure_is_from": "the Materials Project"}, {"formula": "CuSe", "space_group": "P-3m1", "share_of_atoms": 0.143, "formation_energy_eV_per_atom": -0.203, "structure_is_from": "our own calculations"}, {"formula": "PdSe", "space_group": "P4_2/m", "share_of_atoms": 0.143, "formation_energy_eV_per_atom": -0.389, "structure_is_from": "the Materials Project"}], "energy_above_that_mixture_meV_per_atom": -1}, "notes_on_the_results": {"notes": ["Through its 4 Se, Cu shares corners with 6 Ni and 6 Pd. Through its 6 Se, Ni shares edges with 2 Ni and 4 Pd, and corners with 6 Cu. Through its 6 Se, Pd shares edges with 4 Ni and 2 Pd, and corners with 6 Cu.", "The formation energy is relative to fcc Cu, ferromagnetic fcc Ni, fcc Pd (ferromagnetic in r²SCAN, unlike the real metal; the moments lower that metal by about 10 meV per Pd atom) and trigonal Se.", "The relaxed crystal is itself among the listed phases, one from Alexandria."]}, "run_times": {"relaxation_and_ground_state": ["The learned potential PET-OMat, first guess at the structure, which DFT may not use (14 atoms): 8 s on 4 vCPUs (Intel Xeon).", "r²SCAN single point, 2 runs (14 atoms): 15 s (48 k-points, spin-polarised) and 25 s (192 k-points, light settings) on 4 vCPUs (AMD EPYC).", "r²SCAN single point, 16 runs (spin-polarised): from 10 s (14 atoms, 192 k-points, light settings) to 7.2 min (56 atoms, 96 k-points) on 16 vCPUs, summing to 17 min.", "r²SCAN relaxation, 2 runs (14 atoms, 144 k-points, spin-polarised): 23 s (6 steps) and 33 s (5 steps) on 16 vCPUs (AMD EPYC).", "r²SCAN single point with band energies (14 atoms, 384 k-points, bands at 153 k-points, spin-polarised): 47 s on 16 vCPUs (AMD EPYC).", "Together these used 4.9 vCPU-hours."]}}